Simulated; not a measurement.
{"formula": "MgPd3O6", "space_group": "Cmmm", "property": "relaxed structure and formation energy", "method": {"name": "r²SCAN", "program": "dft", "known_error": "On oxides and halides in our tests, it missed measured formation enthalpies by 0.07 eV per atom and volumes by 1% on average. Its competing phases and elements may have used any of our builds. Put on one zero, their energies agreed within 0.13 meV per atom in nine of ten, but about one magnetic run in fifty ended in another state."}, "notes": ["A learned potential took the relaxation's first steps, and DFT finished it. No distortion of lower symmetry was looked for, except any that an order of spins or orbitals brings, so the crystal may be unstable against one.", "The hull is built from a list of measured and predicted phases of these elements, in the same method. Most of those were relaxed by a learned potential and then loosely by DFT, which in a few left the potential's cell as it was.", "In our tests the cohesive energies of 22 transition metals missed by 0.4 eV per atom on average, and a compound carries its elements' errors in proportion.", "A label such as Pd1 counts that element's sites, in the structure's order.", "The formation energy is relative to hcp Mg, fcc Pd (ferromagnetic in r²SCAN, unlike the real metal; the moments lower that metal by about 10 meV per Pd atom) and O₂ molecules.", "Our list of phases has no other structure of this formula, so none was compared."], "caution": "Some of these results are doubtful; see the notes after them.", "structure": {"cell": {"a": 7.088, "b": 9.879, "c": 3.13}, "sites": [["Mg", "2a", 0, 0, 0], ["Pd", "2b", 0.5, 0, 0], ["Pd", "4f", 0.25, 0.25, 0.5], ["O", "4j", 0, 0.1496, 0.5], ["O", "8p", 0.2104, 0.3734, 0]], "relaxed_in": "r²SCAN", "before_relaxation": {"source": "a calculated one from the Open Quantum Materials Database", "space_group": "Cmmm", "cell": {"a": 7.11, "b": 9.92, "c": 3.158}, "sites": [["Mg", "2a", 0, 0, 0], ["Pd", "2b", 0.5, 0, 0], ["Pd", "4f", 0.25, 0.25, 0.5], ["O", "4j", 0, 0.1467, 0.5], ["O", "8p", 0.213, 0.3746, 0]]}}, "values": {"formation_energy_eV_per_atom": -1.053, "energy_above_hull_meV_per_atom": 0, "cohesive_energy_eV_per_atom": 4.16, "band_gap_eV": 0.5, "gap_is_direct": false, "least_direct_gap_eV": 0.51, "density_g_per_cm3": 6.66, "volume_Å3_per_atom": 10.96, "magnetic_order": "none", "dimensions_of_bonding": 3, "is_polar": false, "nearest_neighbours_Å": {"Pd–O": 1.95, "Mg–O": 2.15}, "neighbours": {"Mg": "8 O (4 at 2.15 and 4 at 2.40 Å) [distorted MgO₈ cube]", "Pd1": "4 O at 1.95 Å [PdO₄ square, angles 80 to 100°]", "Pd2": "6 O (4 at 2.00 and 2 at 2.03 Å) [PdO₆ octahedron, angles 77 to 103°]", "O1": "2 Pd at 2.03 Å and 2 Mg at 2.15 Å", "O2": "3 Pd (1 at 1.95 and 2 at 2.00 Å) and 1 Mg at 2.40 Å"}, "shortest_distances_of_other_pairs_Å": {"Mg–Mg": 3.13, "Pd–Pd": 3.13, "Mg–Pd": 3.42}, "lowest_mixture_of_other_formulas": [{"formula": "Pd2O3", "space_group": "Cmmm", "share_of_atoms": 0.5, "formation_energy_eV_per_atom": -0.51, "structure_is_from": "OQMD"}, {"formula": "Mg2PdO4", "space_group": "Cmmm", "share_of_atoms": 0.35, "formation_energy_eV_per_atom": -1.952, "structure_is_by_analogy": true}, {"formula": "PdO2", "space_group": "Pnnm", "share_of_atoms": 0.15, "formation_energy_eV_per_atom": -0.449, "structure_is_by_analogy": true}], "energy_above_that_mixture_meV_per_atom": -48}, "notes_on_the_results": {"notes": ["With a gap as narrow as this crystal's, r²SCAN can put the wrong valley lowest, as it does in Ge.", "Through its 8 O, Mg shares edges with 2 Mg and 10 Pd. Through its 4 O, Pd1 shares edges with 2 Mg, and corners with 8 Pd (Pd–O–Pd 120°). Through its 6 O, Pd2 shares edges with 4 Mg and 2 Pd, and corners with 6 Pd (Pd–O–Pd 120 to 122°).", "The relaxed crystal is itself among the listed phases, one built by analogy with a form of MgPt₃O₆.", "No moments survive from a start with parallel spins.", "The band gap is indirect, from the zone-boundary point k = (0, 1, 0.5) to a point near k = (0.01, 0.54, 0.5). At their nearest, the two edges' k-points lie 0.29 Å⁻¹ apart. The least direct gap lies at a point near k = (0.01, 0.54, 0.5). Here k is in the reciprocal axes of the conventional cell.", "In r²SCAN, a gap as narrow as this crystal's is often half the real one, or less."]}, "run_times": {"relaxation_and_ground_state": ["The learned potential PET-MAD, first guess at the structure, which DFT may not use (10 atoms): 11 s on 4 vCPUs (Intel Xeon).", "r²SCAN single point, 3 runs (10 atoms): from 6 s (96 k-points, spin-polarised) to 10 s (384 k-points) on 4 vCPUs (AMD EPYC), summing to 25 s.", "r²SCAN relaxation (10 atoms, 168 k-points, 4 steps): 11 s on 4 vCPUs (AMD EPYC).", "r²SCAN single point with band energies (10 atoms, 240 k-points, bands at 197 k-points): 7 s on 16 vCPUs (AMD EPYC).", "r²SCAN single point with band energies, 2 runs (10 atoms, 240 k-points): 7 s (bands at 40 k-points) and 9 s (bands at 45 k-points) on 4 vCPUs (AMD EPYC).", "Together these used 6.1 vCPU-minutes."]}}